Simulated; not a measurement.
{"formula": "Ga4BiAs3", "space_group": "P-43m", "property": "orbital make-up of the electronic states", "method": {"name": "r²SCAN+rVV10, with Löwdin's projections of the states", "program": "our DFT code", "known_error": "In our tests on 61 crystals, our DFT code and VASP agreed within 0.05 eV on a centre and 1 point on a share nine times in ten, but another choice of orbitals often changes a share by 10 to 60% of itself, and typically moves a centre by 0.1 eV, or by 0.3 for an early metal's d and 0.7 for a metal's p."}, "notes": ["Our DFT code projects the states on free atoms' orbitals, made orthogonal by Löwdin's method, and our own script averages over energy, so counts and shares are approximate.", "A shell's centre is the mean energy of the middle 80% of its filled states, over all its element's atoms, and its marks are the means around their 10% and 90% points. Its count includes its share of the bonds, so a formally empty shell has one too.", "Energies are from the Fermi level, and states are counted down to −17 eV. A shell may have gaps between its marks, so its centre is a mean and needn't be a level. Weight in a distant band can pull a mark far out, and the centre too.", "Densities of states are of both spins, and are converged to about 5%, except beside narrow peaks and in dips. Those at the Fermi level are averaged over about 0.1 eV, so beside a steep edge they take in its tail.", "The rest of the states lies in shells that aren't named, such as most elements' outer s, or in no orbital, as between the atoms.", "These states are calculated without spin–orbit coupling, which would split Bi 6p."], "caution": "The crystal's structure or ground state is in some doubt; see the notes after the results.", "structure": {"cell": {"a": 5.815}, "sites": [["Ga", "4e", 0.2615, 0.2615, 0.2615], ["Bi", "1a", 0, 0, 0], ["As", "3c", 0, 0.5, 0.5]], "relaxed_in": "r²SCAN+rVV10", "starting_structure": "a calculated one from the Materials Project"}, "values": {"filled_shells": {"Ga 4s": {"electrons_per_atom": 1.1, "centre_eV": -7.04, "lower_mark_eV": -12.0, "upper_mark_eV": -3.7}, "Ga 4p": {"electrons_per_atom": 1.9, "centre_eV": null, "lower_mark_eV": null, "upper_mark_eV": -1.2}, "Bi 6s": {"electrons_per_atom": 1.5, "centre_eV": -11.03, "lower_mark_eV": -12.5, "upper_mark_eV": -6.9}, "Bi 6p": {"electrons_per_atom": 3.3, "centre_eV": -2.66, "lower_mark_eV": -6.6, "upper_mark_eV": -0.8}, "As 4s": {"electrons_per_atom": 1.5, "centre_eV": -11.29, "lower_mark_eV": -12.8, "upper_mark_eV": -7.0}, "As 4p": {"electrons_per_atom": 3.6, "centre_eV": -3.4, "lower_mark_eV": -6.7, "upper_mark_eV": -1.2}}, "states_at_the_fermi_level_per_eV_per_atom": 0.001, "mean_states_per_eV_per_atom_in_ranges_from_the_fermi_level": {"−1.5 to 0 eV": 0.31, "−0.3 to 0 eV": 0.063, "0 to 0.3 eV": 0.0, "0 to 1.5 eV": 0.067}, "shares_at_the_fermi_level_percent": {"As 4p": 53, "Bi 6p": 27, "Ga 4p": 16, "Ga 4s": 1, "As 4s": 1, "the rest": 2}, "states_at_the_fermi_level_per_eV_per_atom_of_its_element": {"Ga 4s": 0.0, "Ga 4p": 0.0, "Bi 6s": 0.0, "Bi 6p": 0.003, "As 4s": 0.0, "As 4p": 0.002}}, "ground_state": {"method": "r²SCAN+rVV10", "program": "our DFT code", "energy_above_hull_meV_per_atom": 57, "magnetic_order": "none"}, "notes_on_the_results": {"notes": ["Part of Ga 4p lies far down, among the s bands, which pull its lower mark down to −11.6 eV, and can pull its centre too, which comes out at −4.48 eV, so neither is given as a value.", "Within 1.5 eV of the Fermi level the density of states, per eV and atom and averaged over about 0.1 eV, is highest (0.62) at −0.90 eV. It stays above half of that from −1.68 to −0.68 eV. Unaveraged, it is under 0.002, as in a gap or a very light band, from about +0.01 to +0.51 eV.", "The remaining notes are on the crystal's structure and ground state.", "The ground state's bands, in r²SCAN+rVV10, touch or overlap only slightly, and that functional can close a real gap."]}, "run_times": {"this_property": ["Our DFT code, r²SCAN+rVV10 single point with density of states (8 atoms, 6×6×6 k-mesh, 12×12×12 k-mesh for the density of states): 38 s on 4 vCPUs (AMD EPYC)."]}}